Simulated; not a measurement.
{"formula": "K2VW3O12", "space_group": "C2/m", "property": "refractive index and optical absorption", "method": {"name": "r²SCAN+U by independent particles, moved to HSE06's gap, without excitons, local fields, phonons or spin–orbit coupling", "program": "dft", "known_error": "We have no test on magnets, and in our tests on 54 other crystals with direct gaps over 1.2 eV, it missed the refractive index measured below the gap by 3% on average."}, "notes": ["HSE06 can hold up moments and open a false gap in a compound that is really a metal, as many with one d electron or a mixed valence are.", "The onsets share the error of HSE06's gap. In our tests on seven magnetic oxides of Ti or V, HSE06's gap was 0.9 to 2.2 eV wider than the measured one.", "The remaining notes are on the crystal's structure and ground state.", "r²SCAN+U can choose the wrong magnetic order, or give one to a crystal that really has none.", "A U can give moments to a compound with one d electron that really has none, as it does the metal SrVO₃, and VO₂, whose ions really pair.", "With a U, an order of the d orbitals can distort a crystal far more than it really does."], "caution": "Some of these results are doubtful; see the notes after them.", "structure": {"cell": {"a": 12.279, "b": 7.254, "c": 7.168, "beta": 124.31}, "sites": [["K", "4i", 0.3524, 0, 0.6386], ["V", "2a", 0, 0, 0], ["W", "2c", 0, 0, 0.5], ["W", "4e", 0.25, 0.25, 0], ["O", "4i", 0.0618, 0, 0.3146], ["O", "4i", 0.3133, 0, 0.0582], ["O", "8j", 0.1243, 0.1861, 0.0582], ["O", "8j", 0.1286, 0.186, 0.6869]], "relaxed_in": "r²SCAN+U (U = 1 eV on V and 3 eV on W)", "starting_structure": "a calculated one from the Alexandria database"}, "values": {"refractive_index_at_long_wavelengths": 2.16, "electronic_permittivity": 4.66, "refractive_index_at_589_nm": 2.26, "refractive_index_at_589_nm_by_polarisation": {"at 50° from c": 2.2, "along b": 2.21, "at 15° from a": 2.38}, "birefringence_at_long_wavelengths": 0.146, "birefringence_at_589_nm": 0.18, "abbe_number": null, "onset_of_direct_absorption_at_1_per_μm_eV": 2.49, "onset_above_band_gap_eV": 0.13, "onset_of_direct_absorption_at_10_per_μm_eV": 4.02, "direct_absorption_at_589_nm_per_μm": 0, "efficiency_of_an_ideal_solar_cell_0.5_μm_thick_by_direct_absorption_percent": 5.4}, "ground_state": {"method": "r²SCAN+U", "program": "dft", "energy_above_hull_meV_per_atom": 35, "magnetic_order": "antiferromagnetic"}, "notes_on_the_results": {"notes": ["Every transition is moved up by 1.28 eV, which makes the least direct gap 2.39 eV, as in HSE06. The band gap in HSE06 is 2.36 eV, and without phonons nothing is absorbed between the two.", "The transition across r²SCAN+U's least direct gap is forbidden or nearly so: its Kane energy 2|p|²/m is under 0.01 eV. The first transition at that point whose mean Kane energy is 1 eV or more lies 2.11 eV higher.", "Some polarisation reaches 1 per μm at 2.48 eV, and each has done so by 3.05 eV. But they don't all reach it at once until 3.54 eV.", "Up to 9 eV, the mean ε₂, smoothed by 0.1 eV, has peaks of 11 at 5.4 eV and 2.7 at 8.2 eV.", "The mean index rises by 0.0417 from 656 to 486 nm, for an Abbe number of 30.3, which doesn't count, since the crystal absorbs at or near those wavelengths.", "Sunlight (AM1.5G) offers 8.1 mA/cm² above the band gap of 2.36 eV, of which a film 500 nm thick on a mirror, with no reflection at its front, absorbs 2.9. With only the radiative loss of a perfect absorber with that gap, a film's efficiency would be 5.4%. That is as uncertain as the absorption near the edge.", "The shift exceeds the gap that it corrects, so the strength of the absorption near the edge is uncertain. Where that absorption is strong, the index is uncertain too, even at long wavelengths. In a magnet one shift for all transitions is crude, and those within an ion's own shell, which colour many such crystals, are missing. If p, d or f levels of W form a band edge, spin–orbit coupling mixes them, which can brighten a weak or forbidden transition, though not one that parity forbids, and can shrink the spread between polarisations.", "The remaining notes are on the crystal's structure and ground state.", "The crystal's structure is within 0.1 Å of space group R-3m.", "The crystal's relaxation began in space group R-3m with 18 atoms in the primitive cell, and didn't keep that symmetry.", "The spins lie 7.1 Å or more apart and hardly couple, so they would be paramagnetic at all but the lowest temperatures."]}, "run_times": {"this_property": ["HSE06 single point with band energies (36 atoms, 15 k-points, bands at 8 k-points, spin-polarised): 3.7 min on 16 vCPUs (Intel Xeon).", "r²SCAN+U single point with independent-particle optics (36 atoms, 75 k-points, 296 bands, k·p interpolation between the k-points, spin-polarised): 4.0 min on 16 vCPUs (Intel Xeon).", "r²SCAN+U single point with independent-particle optics (36 atoms, 75 k-points, 1 k-point for the optics, 87 empty bands, spin-polarised): 1.8 min on 16 vCPUs (Intel Xeon).", "Together these used 2.5 vCPU-hours."]}}